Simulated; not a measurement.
{"formula": "C3H6BiI2NS2", "space_group": "C2/c", "property": "band gap under pressure", "method": {"name": "r²SCAN+rVV10, from cells of slightly less and more volume with the shape and atoms relaxed, at 0 K", "program": "dft", "known_error": "In our tests of r²SCAN on nine mostly stiff crystals without moments, the gap's dE/d ln V was on average 1.0 eV from the measured one and its dE/dP 7 meV per GPa, though a soft crystal's error per GPa can be many times that."}, "notes": ["Its molecules, chains or layers are only weakly bound to one another, so the modulus, and any slope per GPa, is rough.", "The slopes leave out spin–orbit coupling, which can change them.", "The remaining notes are on the crystal's structure and ground state.", "Without spin–orbit coupling, the gap in r²SCAN+rVV10 of a compound of Pb, Bi or Po can be far wider than the real one, as it is in PbTe and Bi₂Te₃.", "With spin–orbit coupling a gap in r²SCAN+rVV10 is usually too narrow, so it needn't be nearer the real one than the gap without."], "caution": "Some of these results are doubtful; see the notes after them.", "values": {"gap_slope_with_pressure_meV_per_GPa": -68.1, "gap_slope_with_log_volume_eV": 0.72, "least_direct_gap_slope_with_log_volume_eV": 0.68, "hydrostatic_bulk_modulus_GPa": 10.5}, "structure": {"cell": {"a": 23.855, "b": 11.144, "c": 8.033, "beta": 92.84}, "sites": [["N", "8f", 0.1586, 0.0087, 0.2661], ["H", "8f", 0.096, 0.1241, 0.7773], ["H", "8f", 0.1086, 0.0716, 0.5738], ["H", "8f", 0.1581, 0.1673, 0.6802], ["H", "8f", 0.224, 0.0583, 0.4372], ["H", "8f", 0.1995, 0.0927, 0.9527], ["H", "8f", 0.2421, -0.0507, 0.288], ["Bi", "8f", 0.0904, 0.375, 0.187], ["C", "8f", 0.1283, 0.0945, 0.6946], ["C", "8f", 0.1399, 0.1195, 0.2406], ["C", "8f", 0.2091, 0.02, 0.8675], ["S", "8f", 0.0769, 0.1418, 0.1297], ["S", "8f", 0.1764, 0.2438, 0.3164], ["I", "8f", 0.0331, 0.3357, 0.5218], ["I", "8f", 0.1623, 0.4111, 0.8813]], "relaxed_in": "r²SCAN+rVV10", "starting_structure": "a measured one from the Crystallography Open Database"}, "ground_state": {"method": "r²SCAN+rVV10", "program": "dft", "energy_above_hull_meV_per_atom": 146, "band_gap_eV": 2.9, "band_gap_with_spin_orbit_eV": 2.14, "magnetic_order": "none"}, "notes_on_the_results": {"notes": ["With 2% less and more volume (steps of 0.02 in ln V), and the shape and atoms relaxed, the pressure changes by +0.23 and −0.20 GPa, which is a bulk modulus of 10.5 GPa. Each 1% of volume changes a by 0.53%, b by 0.15% and c by 0.33%, and the angles too.", "The r²SCAN+rVV10 gap changes by −15 meV when squeezed and by +14 meV when stretched, so dE/d ln V is 0.72 eV and dE/dP is −68.1 meV per GPa.", "The least direct gap changes by −14 meV when squeezed and by +13 meV when stretched, so its dE/d ln V is 0.68 eV and its dE/dP is −64.6 meV per GPa.", "A slope of under 1 eV in the volume is within the method's error, so even its sign is unsure.", "The remaining notes are on the crystal's structure and ground state.", "The ground state's band edges weren't searched for again with spin–orbit coupling, so its gap with that may be too wide."]}, "run_times": {"this_property": ["r²SCAN+rVV10 relaxation in a fixed cell, 9 runs (60 atoms, 48 k-points): from 62 s (5 steps) to 3.9 min (10 steps) on 16 vCPUs, summing to 17 min.", "r²SCAN+rVV10 single point with band energies, 3 runs (60 atoms, 9 k-points, bands at 31 k-points): 24 to 72 s each on 16 vCPUs (Intel Xeon), summing to 2.1 min.", "Together these used 5.0 vCPU-hours."]}}